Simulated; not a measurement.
{"fragment": "SiHF3", "formula": "SiHF3", "face": "Mo(111)", "about": "Part of a network of reactions for the thermal atomic layer deposition of Mo on itself. The slab was cut from the crystal at rev-vdW-DF2's lattice (a = 3.149 Å), and is 9.7 Å thick, with its lowest 50% of atoms held. In rev-vdW-DF2 its surface energy is 8% above that of the lowest face that was tried, (110). In rev-vdW-DF2's tests of this slab with Cl, CO and an adatom, a finer k-mesh than the energies' moved an energy of adsorption by up to 0.03 eV (1.5%), a wider cell (where the site was the same) by 0.010 eV (0.6%), and more held layers by 0.06 eV (3.7%), where the percentages are of those energies' mean size.", "method": "Plane-wave PAW DFT. rev-vdW-DF2 made the structures and vibrations, from starts that learned potentials proposed, and r²SCAN+rVV10, optB88-vdW and RPBE are single points on those structures. optB88-vdW is close kin to rev-vdW-DF2, so their agreement shows little, and RPBE has no dispersion, so it binds large fragments too weakly. A star marks what is adsorbed. Each fragment is alone in its cell on a clean face, where a film that grows is crowded and rough. Energies are electronic, with no zero-point energy unless they say so. The slab is Mo84, with its lowest 42 atoms held, in a cell of 1.20 nm² by 27.5 Å, with a dipole correction. Its k-mesh is 2×2 shifted for structures and 3×3 shifted for energies, which are extrapolated from a Gaussian smearing of 0.2 eV. Each energy had a search for lower electronic states. rev-vdW-DF2's also tested for a magnet, and the other methods have spin only where it found one. Free molecules and solids were relaxed in rev-vdW-DF2 too, in cells and meshes of their own, and each method has one cutoff for them and the slab. Atoms count as bonded within 1.22 times the sum of their covalent radii plus 0.1 Å, and hollows of different stacking aren't told apart. Wavenumbers are with the slab held still, so by the reduced mass the stretch of a bond to one of its atoms is too low, by up to about half where that atom is much the lighter.", "search": "The learned potential PET-MAD relaxed 112 starts, which were made by bringing the free molecule down onto the face, so a form that lies behind a barrier isn't among them. It then tried 64 changes to the lowest. Another learned potential relaxed 144 more starts. DFT relaxed 5 of the proposed structures.", "known_errors": ["Against 9 binding energies of H, O and small molecules on Ru, Rh and Ir, derived from measurements, the mean absolute error was 0.33 eV (29% of the mean size) in rev-vdW-DF2, 0.49 (43%) in r²SCAN+rVV10, 0.33 (29%) in optB88-vdW and 0.29 (25%) in RPBE. In rev-vdW-DF2, all of them were too strong. RPBE's error is mostly that of NH₃ and two alkanes, which it binds too weakly or not at all. In rev-vdW-DF2, 7 differences between them of over 0.2 eV (0.61 on average) were 25% off, and 100% had the right sign. So rev-vdW-DF2 missed our pass mark (0.2 eV and 25%, with differences under 50% off and 85% right in sign). Trends between faces are barely tested. No measured case had a halogen, a precursor or a large ligand, or was on Mo or a compound.", "A random 75 early fragments were searched again, about three times as hard and from another seed. In rev-vdW-DF2 that found a state over 0.1 eV lower (3% of a mean formation energy) in 6 of them, by at most 0.8 eV. The larger ones among them had had about 50 to 65 starts on PET-MAD, where later ones have 112."], "first_starts_that_became_something_else_on_PET-MAD": {"SiF3* + H*": 68}, "adsorption_energy_eV": {"reaction": "SiHF3(g) → SiHF3*", "rev-vdW-DF2": -0.31, "r²SCAN+rVV10": -0.5, "optB88-vdW": -0.39, "RPBE": 0.13, "range": "0.63 eV, 189% of their mean size (0.19 eV without RPBE)", "signs": "differ, but only by RPBE's"}, "formation_energy_eV": {"reaction": "3 HF(g) + SiH4(g) → SiHF3* + 3 H2(g)", "rev-vdW-DF2": -4.22, "r²SCAN+rVV10": -4.65, "optB88-vdW": -4.46, "RPBE": -3.39, "range": "1.26 eV, 30% of their mean size (0.43 eV without RPBE)", "signs": "agree"}, "desorption": {"about": "Whole, by detailed balance with an ideal gas, assuming that every collision sticks with no barrier, on 15 sites a nm². It may react sooner. The adsorbate's atoms vibrate harmonically on a rigid slab, with imaginary modes and those under 50 cm⁻¹ raised to that, which understates the entropy of what is loosely bound.", "°C": [200, 300, 400], "rev-vdW-DF2_zero_point_change_on_adsorbing_eV": 0.01, "free_energy_of_adsorption_at_10_Pa_eV": {"rev-vdW-DF2": [0.8, 1.01, 1.23], "r²SCAN+rVV10": [0.61, 0.83, 1.04], "optB88-vdW": [0.72, 0.94, 1.15]}, "log10_rate_constant_per_s": {"rev-vdW-DF2": [12.4, 12.8, 13.0], "r²SCAN+rVV10": [10.5, 11.2, 11.7], "optB88-vdW": [11.6, 12.1, 12.5], "range": [1.9, 1.6, 1.3]}, "unbound_at_this_structure_or_too_weakly_bound_for_a_rate_in": ["RPBE"]}, "in_rev-vdW-DF2": {"bonded": "no bond to the slab", "bonds_to_the_slab_Å": "none, and the nearest contact is 2.89 Å", "own_bonds_Å": {"F1–Si2": 1.59, "Si2–H3": 1.47, "Si2–F4": 1.59, "Si2–F5": 1.59}, "bader_charge_e": -0.12, "bader_charges_e": {"F1": -0.88, "Si2": 3.15, "H3": -0.63, "F4": -0.88, "F5": -0.88}, "work_function_eV": {"clean": 4.27, "with_it": 3.64}, "largest_move_of_a_slab_atom_Å": 0.01, "wavenumbers_cm-1": "27 28 47 51 69 70 268 268 363 783 805 805 914 916 2292", "poses_and_their_eV_above_it_on_the_structures_mesh": [["no bond to the slab", 0.0], ["no bond to the slab", 0.03]], "structure_Å": "F1 0.00 0.00 2.69; Si2 -1.47 0.29 3.23; H3 -1.46 0.29 4.70; F4 -1.96 1.71 2.70; F5 -2.46 -0.84 2.71"}, "doubts": ["Some of these results are doubtful; see the notes after them."], "notes_on_the_results": {"doubts": ["In DFT 1 of its 5 starts didn't stay whole, and the lowest of those became SiF3* + H*, so this minimum may be a high and short-lived one, whose energy is no guide to how strongly the face binds it."]}, "run_times": ["a search for a fragment's poses with the learned potential PET-MAD (89 atoms): 1,240 s on 16 vCPUs (Intel Xeon).", "relaxations with a learned potential, and not DFT (89 atoms): 16 s on one shared H100.", "rev-vdW-DF2 relaxation of a slab, 6 runs (84 to 89 atoms): 71 to 1,681 s each on 16 vCPUs (AMD EPYC, Intel Xeon).", "rev-vdW-DF2 single point on a slab, with a search for lower electronic states, 2 runs (84 atoms): 73 to 595 s each on 16 vCPUs (AMD EPYC, Intel Xeon).", "r²SCAN+rVV10 single point on a slab, with a search for lower electronic states, 2 runs (84 to 89 atoms): 220 to 684 s each on 16 vCPUs (AMD EPYC, Intel Xeon).", "optB88-vdW single point on a slab, with a search for lower electronic states, 2 runs (84 to 89 atoms): 70 to 171 s each on 16 vCPUs (AMD EPYC, Intel Xeon).", "RPBE single point on a slab, with a search for lower electronic states, 2 runs (84 to 89 atoms): 76 to 80 s each on 16 vCPUs (AMD EPYC, Intel Xeon).", "a run of the DFT code that needed more memory (89 atoms): 632 s on 16 vCPUs (Intel Xeon).", "rev-vdW-DF2 single point on a slab, with a search for lower electronic states (89 atoms): 338 s on 32 vCPUs (AMD EPYC).", "rev-vdW-DF2 force constants of an adsorbate by finite differences in the DFT code (89 atoms): 695 s on 16 vCPUs (AMD EPYC)."]}